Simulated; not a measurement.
{"fragment": "H", "formula": "H", "covered_by": "Si*, 6 in the cell, or 4.8 a nm²", "face": "tetragonal MoSi₂(112)", "about": "Part of a network of reactions for the thermal atomic layer deposition of MoSi2 on itself. The slab was cut from the crystal at rev-vdW-DF2's lattice (a = 3.215, c = 7.867 Å), and is 8.3 Å thick, with its lowest 57% of atoms held and Si outermost. In rev-vdW-DF2 it had the lowest surface energy of 19 endings of 9 low-index faces that aren't polar, each in its smallest cell, at chemical potentials midway between those of the film's equilibria with its two neighbouring solids. In rev-vdW-DF2's tests of this slab with Cl, CO and an adatom, a finer k-mesh than the energies' moved an energy of adsorption by up to 0.02 eV (1.8%), a wider cell (where the site was the same) by 0.03 eV (2.3%), and more held layers by 0.09 eV (7.4%), where the percentages are of those energies' mean size. Its outer atoms shift off their symmetric places, in patterns that lie within 0.02 eV a cell of one another. The film is taken to be this form of the crystal, though it may grow in another, or be amorphous.", "method": "Plane-wave PAW DFT in our DFT code. rev-vdW-DF2 made the structures and vibrations, from starts that learned potentials proposed, and r²SCAN+rVV10, optB88-vdW and RPBE are single points on those structures. optB88-vdW is close kin to rev-vdW-DF2, so their agreement shows little. RPBE has no dispersion, so it binds large fragments too weakly, to the slab and to each other. A star marks what is adsorbed. Energies are electronic, with no zero-point energy unless they say so. PET-MAD ran with D3 dispersion. The slab is Mo24Si60, with its lowest 48 atoms held, in a cell of 1.24 nm² by 25 Å, with a dipole correction. Its k-mesh is 2×2 shifted for structures and 3×3 for energies, which are extrapolated from a Gaussian smearing of 0.2 eV. Each energy had a search for lower electronic states. rev-vdW-DF2's also tested for a magnet, and the other methods have spin only where it found one. In a bond or a structure the slab's atoms are marked (s) and the layer's (l), and z is from the slab's highest atom under the layer alone. Atoms count as bonded within 1.22 times the sum of their covalent radii plus 0.1 Å, and hollows of different stacking aren't told apart. Wavenumbers are with the slab held still, so by the reduced mass the stretch of a bond to one of its atoms is too low, by up to about half where that atom is much the lighter. The layer is held still too, so the stretch of a heavy atom's bond to one of its light atoms can be several times too low. The layer serves as the surface. Its atoms stay near their places in the lowest arrangement found in which all touch the slab, and none of the slab's moves by over about 1.8 Å. Each energy is taken against that layer alone. Whatever the equation names is added to the whole layer. Whether such a layer would form, or last at a process's temperature, isn't tested here.", "the_layer_alone_in_rev-vdW-DF2": {"copies_by_their_bonds": {"Si to 5 Si": 2, "Si to 1 Mo and 4 Si": 2, "Si to 1 Mo and 2 Si": 2}, "contacts_of_bonding_length_between_copies": {"Si–Si": 2}, "it_rebuilds_the_face": "It moves atoms of the slab by up to about 1.3 Å."}, "known_errors": ["Against 9 binding energies of H, O and small molecules on Ru, Rh and Ir, derived from measurements, the mean absolute error was 0.33 eV (29% of the mean size) in rev-vdW-DF2, 0.49 (43%) in r²SCAN+rVV10, 0.33 (29%) in optB88-vdW and 0.29 (25%) in RPBE. In rev-vdW-DF2, all of them were too strong. RPBE's error is mostly that of NH₃ and two alkanes, which it binds too weakly or not at all. In rev-vdW-DF2, 7 differences between them of over 0.2 eV (0.61 on average) were 25% off, and 100% had the right sign. So rev-vdW-DF2 missed our pass mark (0.2 eV and 25%, with differences under 50% off and 85% right in sign). Trends between faces are barely tested. No measured case had a halogen, a precursor or a large ligand, or was on Mo or a compound.", "That check is of clean faces. Among spectators only two values were checked, water's binding among O on Ru and CO's barrier to burning among O on Rh (with 0.44 of a layer, against the measured 0.5), and the mean absolute error was 0.18 eV (20% of the mean size) in rev-vdW-DF2, 0.33 (37%) in r²SCAN+rVV10, 0.18 (21%) in optB88-vdW and 0.27 (30%) in RPBE. These are too few for a pass.", "A lower arrangement may exist. A fragment that is no step's reactant has seldom had such a start.", "Of 161 random states and tops on covered faces, a search twice as long from another seed found one lower by over 0.1 eV for 29 (18%), by 1.12 eV at most, and only a higher one for 25. It found one for 1 of the 2 that had none.", "In 14 random cases with no spin in the narrower cells, VASP's r²SCAN+rVV10 gave the saddles' heights over their two ends within 0.008 eV of this program's on average (1.0% of their mean size), and 0.04 eV at worst."], "search": "The learned potential PET-MAD relaxed 32 starts. Another learned potential relaxed the lowest again, with more starts. DFT relaxed 3 of the proposed structures.", "reaction": "0.5 H2(g) → H*", "its_energy_eV": {"covered": {"rev-vdW-DF2": -0.51, "r²SCAN+rVV10": -0.6, "optB88-vdW": -0.51, "RPBE": -0.42, "range": "0.18 eV, 35% of their mean size (0.09 eV without RPBE)", "signs": "agree"}, "clean": {"rev-vdW-DF2": -0.52, "r²SCAN+rVV10": -0.62, "optB88-vdW": -0.54, "RPBE": -0.47}}, "rise_from_the_clean_face_eV": {"rev-vdW-DF2": 0.02, "r²SCAN+rVV10": 0.03, "optB88-vdW": 0.02, "RPBE": 0.05, "range": "0.03 eV, of values near zero (0.01 eV without RPBE)", "signs": "too near zero to tell"}, "in_rev-vdW-DF2": {"bonded": "H to 1 Si", "bonded_on_the_clean_face": "H to 1 Si", "bonds_to_the_slab_Å": {"H1–Si(s)": [1.51]}, "bader_charge_e": -0.62, "work_function_eV": {"the_layer_alone": 4.69, "with_it": 4.69}, "wavenumbers_cm-1": "467 605 2000", "structure_Å": "H1 0.00 0.00 0.91; Si(s) 0.16 0.12 -0.59"}, "run_times": ["a search for a fragment's layers with the learned potential PET-MAD (113 atoms): 2,237 s on 16 vCPUs (AMD EPYC).", "anneals by molecular dynamics, and relaxations with a learned potential, and not DFT (90 atoms): 130 s on one shared H100.", "relaxations with a learned potential, and not DFT, 2 runs (90 to 91 atoms): 1 to 6 s each on one shared H100.", "rev-vdW-DF2 relaxation of a slab in our DFT code, 8 runs (90 to 91 atoms): 49 to 120 s each on 16 vCPUs (AMD EPYC, Intel Xeon).", "rev-vdW-DF2 single point on a slab in our DFT code, with a search for lower electronic states, 3 runs (90 to 91 atoms): 27 to 324 s each on 16 vCPUs (AMD EPYC, Intel Xeon).", "a search for a fragment's poses with the learned potential PET-MAD (91 atoms): 60 s on 16 vCPUs (AMD EPYC).", "r²SCAN+rVV10 single point on a slab in our DFT code, with a search for lower electronic states, 2 runs (90 to 91 atoms): 81 to 158 s each on 16 vCPUs (AMD EPYC, Intel Xeon).", "optB88-vdW single point on a slab in our DFT code, with a search for lower electronic states, 2 runs (90 to 91 atoms): 33 to 35 s each on 16 vCPUs (AMD EPYC).", "RPBE single point on a slab in our DFT code, with a search for lower electronic states, 2 runs (90 to 91 atoms): 24 to 41 s each on 16 vCPUs (AMD EPYC).", "rev-vdW-DF2 force constants of an adsorbate by finite differences in our DFT code (91 atoms): 219 s on 16 vCPUs (Intel Xeon)."]}